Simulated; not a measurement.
{"title": "Si in place of As, by its depth in AlAs(110)", "sort": "surface segregation", "process": "epitaxy on AlAs from the vapour, or its doping, pretreatment or contamination", "equation": "Si (deep) + As (shallow) → Si (shallow) + As (deep)", "surface": "AlAs(110): unreconstructed, and the face of cleavage rather than the usual one of growth. It is clean.", "series": [{"series": "surface segregation, as its sublattice changes (dopant: Si; crystal: AlAs; face: (110); cover: none)", "what_changes": "its sublattice", "here": "anion sites"}, {"series": "surface segregation, as the dopant changes (its sublattice: anion sites; crystal: AlAs; face: (110); cover: none)", "what_changes": "the dopant", "here": "Si"}, {"series": "surface segregation, as the crystal changes (dopant: Si; its sublattice: anion sites; face: (110); cover: none)", "what_changes": "the crystal", "here": "AlAs"}], "method": {"slab": "The slab has 9 atomic layers, and was built at the bulk's r²SCAN+rVV10 lattice constants. Its lowest layer is held, as is the underside's ending of H. The top's reconstruction and cover were chosen, and weren't tested against others. The dopant was relaxed from the lattice's sites, and from those with four neighbours in the lattice also with one bond stretched. No other form, such as an interstitial, was searched for. For this record DFT relaxed all but the 24 held atoms of the slab's 120 (Al₅₄SiAs₅₃H₁₂), in a periodic cell of 12.02 by 11.33 Å at 90° (1.36 nm²) that is 30 Å high.", "dft": "Plane-wave PAW DFT in our DFT code, with a cutoff of 510 eV (around which the plane waves fade out), a 2×2 mesh of k-points shifted from Γ by 0.5 and 0.5 of a step, Gaussian smearing of 0.02 eV and a dipole correction. Structures were converged on r²SCAN+rVV10's own forces, to 0.03 eV/Å unless a doubt says otherwise, by our optimiser, in which a learned potential only chooses the next point. Each energy is then a single point with a search for lower electronic states, magnetic ones included. The values in HSE06-D3(BJ), rev-vdW-DF2, RPBE and ωB97M-V are such single points on r²SCAN+rVV10's structures, and not those methods' own minima or saddles. RPBE has no dispersion term, so can put a state that dispersion binds, as it does a large adsorbed molecule, far too high.", "search": "Each slab was relaxed by DFT from the built lattice, with no search for rebuilt forms, so a lower form may exist.", "warnings": "The optimiser's points go through the program's interface for dynamics, which can warn of a trajectory's energy whenever the search jumps to an unrelated structure. A real change of electronic state at a given structure shows against its single point, and is then listed as a doubt."}, "known_errors": ["This sort of step missed our check against measurements. Against 6 measured segregation enthalpies on Si(001) and Ge(001), r²SCAN+rVV10 was off by 0.29 eV on average (53% of their mean size), and too low in 4. On the same structures the error was 0.30 eV (53%) in HSE06-D3(BJ), 0.26 eV (47%) in rev-vdW-DF2, 0.28 eV (51%) in RPBE. Of 9 differences over 0.3 eV between those cases, r²SCAN+rVV10 had the right sign in 8, and was off by 0.39 eV (72%) on average. The references are all one laboratory's, from growth that may not have reached equilibrium, and no compound was checked.", "On our structures, mostly of non-metals, VASP's single points repeated 133 of r²SCAN+rVV10's barriers to 0.008 eV on average (1% of their mean size), and 159 reaction energies to 0.012 eV (1%). A finer k-mesh moved such values by under 0.01 eV on average (under 1%), and by 0.17 eV at most.", "Segregation energies can depend more on the k-mesh than that average, where the dopant gives a carrier. A dopant can also give its carrier to the surface's own states, and its energy then needn't have levelled off by the deep reference's layer.", "Energies are electronic ones, extrapolated to no smearing, with no zero-point, thermal or entropy terms and no spin–orbit coupling. They hold for this slab and coverage, and the slab's size wasn't varied for this case."], "doubts": ["Some of these results are doubtful; see the notes after them."], "values": [{"quantity": "segregation energy to the top atomic layer", "definition": "The neutral slab's energy with the Si atom there, less that with it in the sixth atomic layer, so it's negative where the shallower site is favoured. There is one Si atom to 136 Å² of the face, so neither state is the dilute bulk's.", "eV": {"r²SCAN+rVV10": -0.51, "HSE06-D3(BJ)": -0.77, "rev-vdW-DF2": -0.22, "RPBE": -0.18}, "agreement": "The slab's 3 methods with dispersion agree on the sign, and span 0.55 eV, or 108% of r²SCAN+rVV10's value. RPBE, without dispersion, has the same sign as r²SCAN+rVV10."}, {"quantity": "segregation energy to the second atomic layer", "definition": "As for the value before, at this site.", "eV": {"r²SCAN+rVV10": -0.24, "HSE06-D3(BJ)": -0.35, "rev-vdW-DF2": -0.12, "RPBE": -0.11}, "agreement": "The slab's 3 methods with dispersion agree on the sign, and span 0.23 eV, or 96% of r²SCAN+rVV10's value. RPBE, without dispersion, has the same sign as r²SCAN+rVV10."}, {"quantity": "segregation energy to the third atomic layer", "definition": "As for the value before, at this site.", "eV": {"r²SCAN+rVV10": -0.11, "HSE06-D3(BJ)": -0.26, "rev-vdW-DF2": 0.02, "RPBE": 0.09}, "agreement": "The slab's 3 methods with dispersion lie on both sides of zero, and span 0.28 eV, or 255% of r²SCAN+rVV10's value. RPBE, without dispersion, has the opposite sign to r²SCAN+rVV10."}, {"quantity": "segregation energy to the fourth atomic layer", "definition": "As for the value before, at this site.", "eV": {"r²SCAN+rVV10": -0.04, "HSE06-D3(BJ)": -0.05, "rev-vdW-DF2": -0.03, "RPBE": -0.02}, "agreement": "The slab's 3 methods with dispersion agree on the sign, and span 0.02 eV."}], "states": {"about": "All of these are r²SCAN+rVV10's, unless a key names another method. An atom's number is its place in the cell, and a bonded neighbour is any atom within about 1.3 times the sum of the covalent radii, which at a saddle can be a mere contact. Atoms' moments are Hirshfeld's. A slab's gap and edges are those of the whole thin slab at its k-points, surface states and underside included, so they aren't the material's own. Those points omit Γ, so they can overstate even the slab's gap, and serve only to compare states. The dipole is the whole cell's, and is positive where its positive end is on top.", "each": [{"state": "Si in the top atomic layer", "formula": "Al₅₄SiAs₅₃H₁₂", "forms_relaxed_by_dft": 1, "bonded_neighbours_Å": {"Si4": "Al8 2.39, Al7 2.39, Al16 2.46"}, "bader_charges_e": {"Si4": -1.82}, "moments_muB": {"cell": 1.0, "Si4": 0.65}, "gap_eV": {"r²SCAN+rVV10": 1.37, "HSE06-D3(BJ)": 1.69}, "band_edges_from_the_vacuum_eV": {"r²SCAN+rVV10": {"highest_filled": -5.52, "lowest_empty": -4.15}, "HSE06-D3(BJ)": {"highest_filled": -5.67, "lowest_empty": -3.98}}, "dipole_e_Å": 0.1, "positions_Å": "Si4 2.00 4.27 23.37; Al7 -0.13 5.24 22.92; Al8 4.14 5.24 22.92; Al16 2.00 2.80 21.40"}, {"state": "Si in the second atomic layer", "formula": "Al₅₄SiAs₅₃H₁₂", "forms_relaxed_by_dft": 2, "bonded_neighbours_Å": {"Si20": "Al8 2.42, Al22 2.42, Al32 2.45, Al23 2.46"}, "bader_charges_e": {"Si20": -2.12}, "moments_muB": {"cell": 1.0, "As4": 0.26, "Si20": 0.25}, "gap_eV": {"r²SCAN+rVV10": 0.38, "HSE06-D3(BJ)": 0.68}, "band_edges_from_the_vacuum_eV": {"r²SCAN+rVV10": {"highest_filled": -5.63, "lowest_empty": -5.24}, "HSE06-D3(BJ)": {"highest_filled": -5.79, "lowest_empty": -5.11}}, "dipole_e_Å": 0.07, "positions_Å": "Al8 4.24 5.24 22.78; Si20 4.00 7.09 21.25; Al22 2.02 8.49 21.40; Al23 6.02 8.45 21.51; Al32 4.00 5.57 19.32"}, {"state": "Si in the third atomic layer", "formula": "Al₅₄SiAs₅₃H₁₂", "forms_relaxed_by_dft": 2, "bonded_neighbours_Å": {"Si28": "Al31 2.42, Al32 2.42, Al40 2.46, Al16 2.53"}, "bader_charges_e": {"Si28": -2.1}, "moments_muB": {"cell": 1.0, "Si28": 0.26, "As4": 0.25}, "gap_eV": {"r²SCAN+rVV10": 0.38, "HSE06-D3(BJ)": 0.69}, "band_edges_from_the_vacuum_eV": {"r²SCAN+rVV10": {"highest_filled": -5.54, "lowest_empty": -5.16}, "HSE06-D3(BJ)": {"highest_filled": -5.71, "lowest_empty": -5.02}}, "dipole_e_Å": 0.14, "positions_Å": "Al16 2.00 2.70 21.32; Si28 2.00 4.24 19.31; Al31 0.00 5.60 19.29; Al32 4.00 5.60 19.29; Al40 2.00 2.73 17.37"}, {"state": "Si in the fourth atomic layer", "formula": "Al₅₄SiAs₅₃H₁₂", "forms_relaxed_by_dft": 2, "bonded_neighbours_Å": {"Si44": "Al56 2.41, Al46 2.42, Al47 2.43, Al32 2.45"}, "bader_charges_e": {"Si44": -2.2}, "moments_muB": {"cell": 1.0, "Si44": 0.18}, "gap_eV": {"r²SCAN+rVV10": 0.14, "HSE06-D3(BJ)": 0.33}, "band_edges_from_the_vacuum_eV": {"r²SCAN+rVV10": {"highest_filled": -5.59, "lowest_empty": -5.45}, "HSE06-D3(BJ)": {"highest_filled": -5.78, "lowest_empty": -5.45}}, "dipole_e_Å": 0.08, "positions_Å": "Al32 4.01 5.66 19.30; Si44 4.01 7.03 17.27; Al46 2.01 8.41 17.35; Al47 6.00 8.41 17.35; Al56 4.01 5.62 15.32"}, {"state": "Si in the sixth atomic layer", "formula": "Al₅₄SiAs₅₃H₁₂", "forms_relaxed_by_dft": 2, "bonded_neighbours_Å": {"Si68": "Al80 2.41, Al70 2.43, Al71 2.43, Al56 2.45"}, "bader_charges_e": {"Si68": -2.21}, "moments_muB": {"cell": 1.0, "Si68": 0.19}, "gap_eV": {"r²SCAN+rVV10": 0.14, "HSE06-D3(BJ)": 0.34}, "band_edges_from_the_vacuum_eV": {"r²SCAN+rVV10": {"highest_filled": -5.58, "lowest_empty": -5.44}, "HSE06-D3(BJ)": {"highest_filled": -5.8, "lowest_empty": -5.46}}, "dipole_e_Å": 0.12, "positions_Å": "Al56 4.01 5.66 15.32; Si68 4.01 7.02 13.28; Al70 2.01 8.40 13.32; Al71 6.00 8.40 13.32; Al80 4.01 5.62 11.33"}]}, "notes_on_the_results": {"doubts": ["As DFT relaxed the state “Si in the second atomic layer”, Al8–Si20 formed."]}, "run_times": ["r²SCAN+rVV10 relaxation in our DFT code, with the learned potential PET-MAD choosing the steps, 9 runs (120 atoms): 371 to 1,690 s each on 16 vCPUs (AMD EPYC, Intel Xeon).", "r²SCAN+rVV10 single point in our DFT code, with a search for lower electronic states, 9 runs (120 atoms): 212 to 737 s each on 16 vCPUs (AMD EPYC, Intel Xeon).", "rev-vdW-DF2 single point in our DFT code, with a search for lower electronic states, 5 runs (120 atoms): 206 to 252 s each on 16 vCPUs (AMD EPYC, Intel Xeon).", "RPBE single point in our DFT code, with a search for lower electronic states, 5 runs (120 atoms): 141 to 300 s each on 16 vCPUs (AMD EPYC, Intel Xeon).", "HSE06-D3(BJ) single point in our DFT code, with a search for lower electronic states, 5 runs (120 atoms): 28 to 34 s each on one H100.", "ωB97M-V single point in our DFT code, with a search for lower electronic states (120 atoms): 92 s on one H100."]}